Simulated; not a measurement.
{"material": "HfO2 with Ca on 6.25% of the cation sites and compensating vacancies on 3.12% of the O sites, as a (001) film at +2% biaxial strain", "wanted": "its permittivity, stiffness and piezoelectric constants", "series": ["HfO2 with n Ca on cation sites and n anion vacancies, in a cell of 32 formula units, as a (001) film at +2% strain: the number n changes", "Fluorite oxides with 2 Ca on cation sites and 2 anion vacancies, in a cell of 32 formula units, as a (001) film at +2% strain: the host changes", "HfO2 with 2 X on cation sites and 2 anion vacancies, in a cell of 32 formula units, as a (001) film at +2% strain: the element X changes", "HfO2 with 2 Ca on cation sites and 2 anion vacancies, in a cell of 32 formula units, as a (001) film: the strain changes"], "method": "Plane-wave PAW DFT in our DFT code, at 0 K, in a neutral periodic cell of 32 formula units, Hf30Ca2O62, with a smooth cutoff centred at 570 eV (510 in HSE06). Structures were searched with the learned potential PET-MAD, and relaxed on the forces of r²SCAN+rVV10. The cations are in one fixed quasi-random arrangement. Vacancies and guest anions are on the lowest sites that a search of each stress-free phase found. The search for the tetragonal phase leans against forms in which Hf and Zr lose their eighth bond, so such a form can lie lower. The film is a bulk cell with no surfaces, whose plane is held at this strain from the same composition's stress-free polar phase (positive is tensile). It can stretch and shear out of that plane. The other phases are clamped to that plane, each in the lowest of the orientations that fit it best. One that wasn't found may last in an orientation that fits less well. Values in r²SCAN, PBEsol and LDA are each relaxed again in that functional, on its own lattice. Gaps are between the last filled and the first empty level on four k-points that include Γ, after a search for lower electronic states, and HSE06's are on the r²SCAN+rVV10 structures. Optical permittivities and Born charges are by perturbation theory, on k-points that our DFT code refines. The ions' harmonic response, the stiffness and the Berry phases are by finite differences on the k-point (¼, ¼, ¼).", "definitions": "Permittivities are relative and at fixed strain, stiffnesses are at fixed field, and piezoelectric constants are the proper ones. All are those of one domain, with no part from moving walls, hopping defects or a change of phase. Axes 1, 2 and 3 are x, y and z, which lie along or near each cell's a, b and c. In the polar phase a is the long axis, and c points along the polarisation as counted from the fluorite structure. The tetragonal phase has a cell like the fluorite's, and its fourfold axis is that of its largest shift, which is usually a. d33f is along the normal of the film, with the plane across it clamped. A mean is a third of the trace. Stiffnesses are the slopes of the stress in the strained state, and C13 is that of σ3. The effective polar frequency is that at which one vibration with all the Born charges' strength would give the ions' part of the permittivity. The shifts are means along axis 3, for a field or a strain along it, and linearity is tested only there. Coordinations are Hoppe's effective ones.", "known_errors": ["Mean errors of r²SCAN+rVV10 against measurements at room temperature, with marks that were set beforehand: monoclinic and polar fluorites' static permittivity, 17% on 4 values (mark 25%); bulk yttria-stabilised zirconia's static permittivity, 21% on 4 values (mark 20%) and 44% on 1 change with doping, which misses; doped tetragonal and cubic films' static permittivity, 41% on 6 values (mark 25%), which misses; yttria-stabilised zirconia's optical permittivity, 9% on 1 value (mark 10%).", "For HfO2 and its alloys alone, the sizes were off by these amounts: static permittivity −31 to +145% (8 values).", "For ZrO2 and its alloys alone, the sizes were off by these amounts: static permittivity −11 to +27% (6 values); optical permittivity +9% (1 value).", "Laboratories differ by up to about half on these permittivities. Stiffnesses, piezoelectric constants, strained films and uncompensated vacancies weren't checked against measurements.", "Against denser k-meshes, in one or two doped cells, the semilocal permittivities, stiffnesses and e33 moved by 0.2% at most, and the shears' e by under 2%, but the one k-point splits tetragonal HfO2's two equal principal values by up to 6%.", "In 16 polar cells VASP, along our DFT code's patterns of shifts, differed on average by 2.9% in the ions' part of ε33, 3.7% in e33 and 0.6% in C33.", "In 3 doped hafnias, the standard deviation between two or three quasi-random arrangements was 0 to 2% in the monoclinic phase's mean static permittivity, 1 to 5% in the polar one's, 18 to 39% in the tetragonal one's and 7 to 43% in e33.", "In 5 doped zirconias, the standard deviation between two or three quasi-random arrangements was 0 to 1% in the monoclinic phase's mean static permittivity, 1 to 10% in the polar one's, 2 to 7% in the tetragonal one's and 3 to 32% in e33."], "doubts": ["Some of these results are doubtful; see the notes after them."], "phases": {"polar orthorhombic (Pca2₁)": {"mean_static_permittivity": {"r²SCAN+rVV10": 22.9, "r²SCAN": 24.0, "PBEsol": 24.5, "LDA": 22.7}, "static_permittivity_normal_to_the_film": {"r²SCAN+rVV10": 24.0, "r²SCAN": 25.4, "PBEsol": 25.2, "LDA": 23.1}, "static_permittivity_11_22_33": {"r²SCAN+rVV10": [20.1, 24.7, 24.0], "r²SCAN": [20.6, 26.1, 25.4], "PBEsol": [21.5, 26.7, 25.2], "LDA": [20.4, 24.7, 23.1]}, "mean_optical_permittivity": {"r²SCAN+rVV10": 4.59, "r²SCAN": 4.56, "PBEsol": 4.98, "LDA": 5.01}, "e33_C_per_m2": {"r²SCAN+rVV10": -1.8, "r²SCAN": -1.86, "PBEsol": -1.75, "LDA": -1.76}, "e31_C_per_m2": {"r²SCAN+rVV10": -2.53, "r²SCAN": -3.24, "PBEsol": -2.53, "LDA": -1.84}, "e32_C_per_m2": {"r²SCAN+rVV10": -1.79, "r²SCAN": -2.02, "PBEsol": -1.77, "LDA": -1.55}, "e15_C_per_m2": {"r²SCAN+rVV10": -0.54, "r²SCAN": -0.69, "PBEsol": -0.56, "LDA": -0.39}, "e24_C_per_m2": {"r²SCAN+rVV10": 0.33, "r²SCAN": 0.25, "PBEsol": 0.35, "LDA": 0.44}, "d33f_pm_per_V": {"r²SCAN+rVV10": -5.16, "r²SCAN": -5.41, "PBEsol": -5.24, "LDA": -5.05}, "C11_C22_C33_GPa": {"r²SCAN+rVV10": [259, 351, 348], "r²SCAN": [201, 340, 344], "PBEsol": [246, 335, 333], "LDA": [308, 359, 348]}, "C23_C13_C12_GPa": {"r²SCAN+rVV10": [106, 76, 79], "r²SCAN": [100, 55, 54], "PBEsol": [103, 75, 76], "LDA": [114, 100, 105]}, "C44_C55_C66_GPa": {"r²SCAN+rVV10": [83, 63, 96], "r²SCAN": [80, 51, 89], "PBEsol": [77, 58, 90], "LDA": [83, 72, 101]}, "gap_eV": {"r²SCAN+rVV10": 3.96, "r²SCAN": 4.06, "PBEsol": 3.57, "LDA": 3.51, "HSE06": 5.11}, "lattice_constants_A": {"r²SCAN+rVV10": [5.346, 5.123, 5.026], "r²SCAN": [5.362, 5.135, 5.044], "PBEsol": [5.343, 5.122, 5.022], "LDA": [5.294, 5.08, 4.972]}, "what_explains_them_in_r²SCAN+rVV10": {"angles_deg": [89.9, 90.0, 90.0], "volume_per_cation_site_A3": 34.41, "density_g_per_cm3": 9.692, "by_element": {"Ca": {"coordination": 5.9, "bond_A": 2.324, "bader_charge_e": 1.59, "mean_born_charge_e": 2.53, "shift_against_O_pm_per_MV_per_cm": 0.91, "shift_against_O_pm_per_percent_of_strain": -2.15}, "Hf": {"coordination": 6.4, "bond_A": 2.135, "bader_charge_e": 2.73, "mean_born_charge_e": 5.13, "shift_against_O_pm_per_MV_per_cm": 0.86, "shift_against_O_pm_per_percent_of_strain": -1.22}, "O": {"coordination": 3.3, "bond_A": 2.14, "bader_charge_e": -1.37, "mean_born_charge_e": -2.56}}, "mean_stress_in_the_plane_GPa": 8.0, "anions'_mean_polar_shift_A": 0.248, "vacancies'_and_guest_anions'_sites": [{"what": "anion vacancy", "bonded_sites": ["Ca", "Hf", "Hf"], "nearest_dopant_A": 2.1, "nearest_vacancy_A": 7.0}, {"what": "anion vacancy", "bonded_sites": ["Ca", "Hf", "Hf"], "nearest_dopant_A": 2.1, "nearest_vacancy_A": 7.0}], "effective_polar_frequency_per_cm": 281, "ions'_part_of_the_permittivity_33": {"linear": 19.5, "between fields of ±1 MV/cm": 19.5}, "with_the_ions_clamped": {"e33_C_per_m2": 0.49, "C33_GPa": 412}, "ions'_part_of_e33_C_per_m2": {"linear": -2.29, "between strains of ±0.5%": -2.29}}}, "tetragonal (P4₂/nmc)": {"orientation": "It has its fourfold axis in the film's plane.", "mean_static_permittivity": {"r²SCAN+rVV10": 31.0, "r²SCAN": 35.7, "PBEsol": 32.9, "LDA": 30.1}, "static_permittivity_normal_to_the_film": {"r²SCAN+rVV10": 37.6, "r²SCAN": 41.2, "PBEsol": 40.4, "LDA": 36.3}, "static_permittivity's_principal_values": {"r²SCAN+rVV10": [22.5, 30.1, 40.4], "r²SCAN": [22.5, 32.4, 52.2], "PBEsol": [24.1, 31.7, 43.0], "LDA": [23.1, 29.1, 38.1]}, "mean_optical_permittivity": {"r²SCAN+rVV10": 4.57, "r²SCAN": 4.54, "PBEsol": 4.96, "LDA": 4.99}, "gap_eV": {"r²SCAN+rVV10": 4.77, "r²SCAN": 4.82, "PBEsol": 4.25, "LDA": 4.19, "HSE06": 5.92}, "lattice_constants_A": {"r²SCAN+rVV10": [5.346, 5.123, 5.025], "r²SCAN": [5.362, 5.135, 5.044], "PBEsol": [5.343, 5.122, 5.023], "LDA": [5.294, 5.08, 4.973]}, "share_of_Hf_and_Zr_with_eight_bonds_of_those_that_vacancies_allow": {"r²SCAN+rVV10": 0.27, "r²SCAN": 0.27, "PBEsol": 0.27, "LDA": 0.31}, "what_explains_them_in_r²SCAN+rVV10": {"angles_deg": [90.0, 89.3, 90.0], "volume_per_cation_site_A3": 34.4, "density_g_per_cm3": 9.694, "by_element": {"Ca": {"coordination": 6.1, "bond_A": 2.373, "bader_charge_e": 1.61, "mean_born_charge_e": 2.52, "shift_against_O_pm_per_MV_per_cm": 1.37}, "Hf": {"coordination": 6.3, "bond_A": 2.132, "bader_charge_e": 2.73, "mean_born_charge_e": 5.15, "shift_against_O_pm_per_MV_per_cm": 1.47}, "O": {"coordination": 3.2, "bond_A": 2.139, "bader_charge_e": -1.37, "mean_born_charge_e": -2.57}}, "mean_stress_in_the_plane_GPa": 7.4, "anions'_mean_tetragonal_shift_along_a_b_c_A": [0.28, 0.05, 0.04], "vacancies'_and_guest_anions'_sites": [{"what": "anion vacancy", "bonded_sites": ["Ca", "Hf", "Hf", "Hf"], "nearest_dopant_A": 2.1, "nearest_vacancy_A": 3.3}, {"what": "anion vacancy", "bonded_sites": ["Ca", "Hf", "Hf", "Hf"], "nearest_dopant_A": 2.1, "nearest_vacancy_A": 3.3}], "effective_polar_frequency_per_cm": 234, "ions'_part_of_the_permittivity_33": {"linear": 33.0, "between fields of ±1 MV/cm": 33.4}}}, "monoclinic (P2₁/c)": {"orientation": "It has its long axis (when stress-free) in the film's plane and its twofold axis in the film's plane.", "mean_static_permittivity": {"r²SCAN+rVV10": 16.9, "r²SCAN": 17.4, "PBEsol": 17.8, "LDA": 16.9}, "static_permittivity_normal_to_the_film": {"r²SCAN+rVV10": 18.8, "r²SCAN": 19.3, "PBEsol": 19.9, "LDA": 18.9}, "static_permittivity's_principal_values": {"r²SCAN+rVV10": [14.7, 17.2, 18.9], "r²SCAN": [15.1, 17.7, 19.4], "PBEsol": [15.4, 18.1, 19.9], "LDA": [14.6, 17.2, 19.0]}, "mean_optical_permittivity": {"r²SCAN+rVV10": 4.44, "r²SCAN": 4.42, "PBEsol": 4.8, "LDA": 4.83}, "gap_eV": {"r²SCAN+rVV10": 3.97, "r²SCAN": 4.06, "PBEsol": 3.58, "LDA": 3.5, "HSE06": 5.13}, "lattice_constants_A": {"r²SCAN+rVV10": [5.346, 5.123, 5.136], "r²SCAN": [5.362, 5.135, 5.149], "PBEsol": [5.343, 5.122, 5.137], "LDA": [5.294, 5.08, 5.094]}, "what_explains_them_in_r²SCAN+rVV10": {"angles_deg": [90.0, 99.3, 90.0], "volume_per_cation_site_A3": 34.7, "density_g_per_cm3": 9.612, "by_element": {"Ca": {"coordination": 5.8, "bond_A": 2.26, "bader_charge_e": 1.57, "mean_born_charge_e": 2.52, "shift_against_O_pm_per_MV_per_cm": 0.5}, "Hf": {"coordination": 6.5, "bond_A": 2.119, "bader_charge_e": 2.72, "mean_born_charge_e": 5.07, "shift_against_O_pm_per_MV_per_cm": 0.57}, "O": {"coordination": 3.4, "bond_A": 2.126, "bader_charge_e": -1.36, "mean_born_charge_e": -2.53}}, "mean_stress_in_the_plane_GPa": -0.2, "vacancies'_and_guest_anions'_sites": [{"what": "anion vacancy", "bonded_sites": ["Ca", "Hf", "Hf"], "nearest_dopant_A": 2.0, "nearest_vacancy_A": 4.7}, {"what": "anion vacancy", "bonded_sites": ["Ca", "Hf", "Hf"], "nearest_dopant_A": 2.1, "nearest_vacancy_A": 4.7}], "effective_polar_frequency_per_cm": 339, "ions'_part_of_the_permittivity_33": {"linear": 14.3, "between fields of ±1 MV/cm": 14.3}}}}, "changes": {"from": "HfO2 with Ca on 6.25% of the cation sites and compensating vacancies on 3.12% of the O sites, as a (001) film at 0% biaxial strain", "the polar phase's static permittivity normal to the film": {"r²SCAN+rVV10": 2.1, "r²SCAN": 2.8, "PBEsol": 2.3, "LDA": 1.4, "methods_agree_on_the_sign": "yes"}, "the polar phase's e33, in C/m²": {"r²SCAN+rVV10": -0.62, "r²SCAN": -0.8, "PBEsol": -0.64, "LDA": -0.52, "methods_agree_on_the_sign": "yes"}, "the polar phase's d33 with its plane clamped, in pm/V": {"r²SCAN+rVV10": -2.08, "r²SCAN": -2.67, "PBEsol": -2.24, "LDA": -1.82, "methods_agree_on_the_sign": "yes"}, "the tetragonal phase's static permittivity normal to the film, with its fourfold axis in the film's plane": {"r²SCAN+rVV10": 10.8, "r²SCAN": 13.1, "PBEsol": 11.8, "LDA": 9.3, "methods_agree_on_the_sign": "yes", "note": "In at least one method the other case's tetragonal cell is far from its pure phase."}}, "r²SCAN+rVV10_structure_of_the_polar_phase": {"cell_A": [[10.692, 0.0, 0.0], [0.0, 10.246, 0.0], [0.008, 0.023, 10.052]], "fractional_positions": {"Ca": "0.9872 0.9908 0.9925; 0.7622 0.4885 0.7472", "Hf": "0.9843 0.9913 0.5017; 0.0159 0.7546 0.7504; 0.0186 0.7553 0.2482; 0.9832 0.4890 0.9932; 0.9784 0.4966 0.5042; 0.0120 0.2584 0.7494; 0.0097 0.2707 0.2694; 0.7694 0.9893 0.7451; 0.7700 0.9978 0.2523; 0.7420 0.7684 0.0200; 0.7347 0.7602 0.4976; 0.7664 0.4938 0.2481; 0.7342 0.2539 0.9978; 0.7315 0.2567 0.5022; 0.4846 0.9882 0.9980; 0.4813 0.9935 0.4979; 0.4993 0.7643 0.7401; 0.5151 0.7572 0.2509; 0.4915 0.4924 0.0024; 0.4868 0.4875 0.5030; 0.5166 0.2552 0.7491; 0.5180 0.2558 0.2501; 0.2566 0.9907 0.7546; 0.2640 0.9899 0.2515; 0.2342 0.7541 0.9991; 0.2313 0.7564 0.4988; 0.2660 0.4907 0.7464; 0.2685 0.4904 0.2492; 0.2528 0.2630 0.9923; 0.2337 0.2555 0.4997", "O": "0.8512 0.8441 0.8702; 0.8874 0.8546 0.6247; 0.8633 0.8624 0.3782; 0.8794 0.8468 0.1339; 0.9388 0.5921 0.8258; 0.8230 0.5987 0.5575; 0.9342 0.5895 0.3172; 0.8132 0.5875 0.0621; 0.8760 0.3384 0.8837; 0.8876 0.3512 0.6209; 0.8614 0.3588 0.3774; 0.8941 0.3619 0.1320; 0.9277 0.0878 0.7955; 0.8119 0.0847 0.5615; 0.9363 0.0944 0.3202; 0.8194 0.1009 0.0827; 0.6074 0.8607 0.8805; 0.6316 0.8882 0.6288; 0.6086 0.8897 0.3781; 0.6362 0.8999 0.1294; 0.5760 0.6503 0.5856; 0.6836 0.6612 0.3185; 0.5740 0.6564 0.0741; 0.6085 0.3808 0.8807; 0.6257 0.3805 0.6204; 0.6143 0.3941 0.3731; 0.6418 0.3877 0.1264; 0.6756 0.1442 0.8282; 0.5669 0.1504 0.5750; 0.6796 0.1580 0.3250; 0.5620 0.1541 0.0747; 0.3599 0.8589 0.8735; 0.3790 0.8608 0.6226; 0.3614 0.8554 0.3740; 0.3908 0.8571 0.1231; 0.4509 0.5936 0.8259; 0.3252 0.5962 0.5765; 0.4330 0.5902 0.3228; 0.3194 0.5860 0.0719; 0.3679 0.3618 0.8711; 0.3845 0.3551 0.6240; 0.3629 0.3572 0.3742; 0.3929 0.3574 0.1238; 0.4238 0.0933 0.8274; 0.3143 0.0934 0.5773; 0.4291 0.0928 0.3248; 0.3074 0.0903 0.0744; 0.1194 0.8775 0.8702; 0.1346 0.8937 0.6227; 0.1114 0.8890 0.3761; 0.1440 0.8813 0.1303; 0.1897 0.6525 0.8217; 0.0725 0.6555 0.5748; 0.1848 0.6537 0.3245; 0.0727 0.6464 0.0766; 0.1219 0.3922 0.8785; 0.1388 0.3898 0.6283; 0.1134 0.3973 0.3795; 0.1400 0.3546 0.1288; 0.1683 0.1484 0.8449; 0.0682 0.1593 0.5689; 0.1773 0.1556 0.3199"}}, "notes_on_the_results": {"doubts": ["In every method the tetragonal cell has distorted with the cell's own period, and only 27 to 31% of the Hf and Zr that could have eight bonds keep them. That can halve its permittivity."]}, "run_times": ["one phase's search with PET-MAD, and its r²SCAN+rVV10 relaxations in our DFT code, 3 runs (94 atoms): 1,249 to 2,101 s each on 4 vCPUs (AMD EPYC).", "one phase's search with PET-MAD, and its r²SCAN+rVV10 relaxations in our DFT code, 3 runs (94 atoms): 1,727 to 3,082 s each on 8 vCPUs (AMD EPYC).", "one phase's r²SCAN+rVV10 relaxations in our DFT code as a clamped film, with starts and steps from PET-MAD, 3 runs (94 atoms): 177 to 393 s each on 8 vCPUs (Intel Xeon).", "r²SCAN+rVV10 relaxations and responses to fields and strains, for 3 phases, in our DFT code (94 atoms): 5,492 s on 16 vCPUs (Intel Xeon 6975P-C).", "the phases relaxed again in r²SCAN, in our DFT code, with steps from PET-MAD (94 atoms): 190 s on 8 vCPUs (Intel Xeon).", "r²SCAN relaxations and responses to fields and strains, for 3 phases, in our DFT code (94 atoms): 1,855 s on 16 vCPUs (AMD EPYC).", "the phases relaxed again in PBEsol, in our DFT code, with steps from PET-MAD (94 atoms): 157 s on 8 vCPUs (Intel Xeon).", "PBEsol relaxations and responses to fields and strains, for 3 phases, in our DFT code (94 atoms): 1,488 s on 16 vCPUs (AMD EPYC).", "the phases relaxed again in LDA, in our DFT code, with steps from PET-MAD (94 atoms): 195 s on 8 vCPUs (AMD EPYC).", "LDA relaxations and responses to fields and strains, for 3 phases, in our DFT code (94 atoms): 3,948 s on 16 vCPUs (Intel Xeon).", "HSE06 single points in our DFT code, with a search for lower electronic states (94 atoms): 31 s on one H100."]}